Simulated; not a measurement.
{"formula": "Zr2As2TeS", "space_group": "Imm2", "property": "orbital make-up of the electronic states", "method": {"name": "r²SCAN, with Löwdin's projections of the states", "program": "our DFT code", "known_error": "In our tests on 61 crystals, our DFT code and VASP agreed within 0.05 eV on a centre and 1 point on a share nine times in ten, but another choice of orbitals often changes a share by 10 to 60% of itself, and typically moves a centre by 0.1 eV, or by 0.3 for an early metal's d and 0.7 for a metal's p."}, "notes": ["Our DFT code projects the states on free atoms' orbitals, made orthogonal by Löwdin's method, and our own script averages over energy, so counts and shares are approximate.", "A shell's centre is the mean energy of the middle 80% of its filled states, over all its element's atoms, and its marks are the means around their 10% and 90% points. Its count includes its share of the bonds, so a formally empty shell has one too.", "Energies are from the Fermi level, and states are counted down to −17 eV. A shell may have gaps between its marks, so its centre is a mean and needn't be a level. Weight in a distant band can pull a mark far out, and the centre too.", "Densities of states are of both spins, and are converged to about 5%, except beside narrow peaks and in dips. Those at the Fermi level are averaged over about 0.1 eV, so beside a steep edge they take in its tail.", "The rest of the states lies in shells that aren't named, such as most elements' outer s, or in no orbital, as between the atoms. Most metals' empty p shells aren't projected on, so their neighbours' counts and shares take in part of that weight.", "These states are calculated without spin–orbit coupling, which would split Te 5p."], "caution": "The crystal's structure or ground state is in some doubt; see the notes after the results.", "values": {"filled_shells": {"Zr 4d": {"electrons_per_atom": 2.9, "centre_eV": null, "lower_mark_eV": null, "upper_mark_eV": -0.6}, "As 4s": {"electrons_per_atom": 1.6, "centre_eV": -10.71, "lower_mark_eV": -12.4, "upper_mark_eV": -6.5}, "As 4p": {"electrons_per_atom": 3.5, "centre_eV": -2.8, "lower_mark_eV": null, "upper_mark_eV": -0.9}, "Te 5s": {"electrons_per_atom": 1.7, "centre_eV": -11.26, "lower_mark_eV": -12.3, "upper_mark_eV": -9.0}, "Te 5p": {"electrons_per_atom": 4.2, "centre_eV": -2.92, "lower_mark_eV": -5.0, "upper_mark_eV": -1.0}, "S 3p": {"electrons_per_atom": 4.7, "centre_eV": -2.89, "lower_mark_eV": -4.8, "upper_mark_eV": -1.2}}, "states_at_the_fermi_level_per_eV_per_atom": 0.075, "mean_states_per_eV_per_atom_in_ranges_from_the_fermi_level": {"−1.5 to 0 eV": 0.6, "−0.3 to 0 eV": 0.27, "0 to 0.3 eV": 0.063, "0 to 1.5 eV": 0.18}, "shares_at_the_fermi_level_percent": {"Zr 4d": 48, "As 4p": 28, "Te 5p": 13, "S 3p": 8, "the rest": 3}, "states_at_the_fermi_level_per_eV_per_atom_of_its_element": {"Zr 4d": 0.11, "As 4s": 0.001, "As 4p": 0.063, "Te 5s": 0.001, "Te 5p": 0.058, "S 3p": 0.037}}, "structure": {"cell": {"a": 3.683, "b": 5.32, "c": 13.068}, "sites": [["Zr", "2a", 0, 0, 0], ["Zr", "2a", 0, 0, 0.2559], ["As", "4d", 0, 0.2387, 0.625], ["Te", "2b", 0, 0.5, 0.3323], ["S", "2b", 0, 0.5, 0.9081]], "relaxed_in": "r²SCAN", "starting_structure": "a calculated one from the Open Quantum Materials Database"}, "ground_state": {"method": "r²SCAN", "program": "our DFT code", "energy_above_hull_meV_per_atom": 90, "magnetic_order": "none"}, "notes_on_the_results": {"notes": ["Part of Zr 4d lies far down, among the s bands, which pull its lower mark down to −8.2 eV, and can pull its centre too, which comes out at −2.54 eV, so neither is given as a value.", "Part of As 4p lies far down, among the s bands, which pull its lower mark down to −6.4 eV, so that isn't given as a value.", "Within 1.5 eV of the Fermi level the density of states, per eV and atom and averaged over about 0.1 eV, is highest (1.06) at −1.35 eV. Within 1.5 eV of the Fermi level it is lowest (0.050) at +0.10 eV.", "The remaining notes are on the crystal's structure and ground state.", "The ground state's bands, in r²SCAN, touch or overlap only slightly, and that functional can close a real gap."]}, "run_times": {"this_property": ["Our DFT code, r²SCAN single point with density of states (6 atoms, 10×10×10 k-mesh, 19×19×19 k-mesh for the density of states): 42 s on 16 vCPUs (AMD EPYC)."]}}